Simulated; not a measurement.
{"formula": "Sc8C3NSe3", "space_group": "R-3m", "property": "plasma frequency and Fermi velocity", "method": {"name": "r²SCAN", "program": "The DFT code and BoltzTraP2 26.3.1", "known_error": "In our tests on 28 metals, its plasma frequencies missed the measured ones by 13% in the median and were mostly too high, most of all in the magnets Fe and FeSn, at 1.7 and 2.6 times the measured."}, "notes": ["BoltzTraP2 interpolated the bands from 111 irreducible k-points. The sums over the Fermi surface are at 300 K, without spin–orbit coupling. The plasma frequency is Drude's, unscreened. All electrons are taken to have one mean free path λ, which isn't calculated. Correlations that make electrons heavier are left out."], "structure": {"cell": {"a": 6.886, "c": 18.237}, "sites": [["Sc", "6c", 0, 0, 0.2323], ["Sc", "18h", 0.1655, 0.8345, 0.1008], ["C", "9d", 0.5, 0, 0.5], ["N", "3b", 0, 0, 0.5], ["Se", "9e", 0.5, 0, 0]], "relaxed_in": "r²SCAN", "starting_structure": "a calculated one from the Alexandria database"}, "values": {"plasma_frequency_eV": 2.43, "rms_fermi_velocity_1e5_m_per_s": 3.39, "resistivity_times_mean_free_path_1e-16_ohm_m2": 31.1, "lowest_plasma_frequency_eV": 1.7, "highest_plasma_frequency_eV": 2.72, "resistivity_times_mean_free_path_along_best_axis_1e-16_ohm_m2": 25.0, "resistivity_times_mean_free_path_along_worst_axis_1e-16_ohm_m2": 60.8}, "ground_state": {"method": "r²SCAN", "program": "dft", "energy_above_hull_meV_per_atom": 34, "magnetic_order": "none"}, "notes_on_the_results": {"notes": ["The plasma frequency is 2.72 eV in the ab plane and 1.70 along c, with a root mean square of 2.43. On their own k-mesh, these sums have 0.33 states per eV and atom at the Fermi level.", "The resistivity times λ is 25.0 × 10⁻¹⁶ Ω m² in the ab plane and 60.8 along c, with a harmonic mean of 31.1."]}, "run_times": {"this_property": ["r²SCAN single point with band energies, 3 runs (15 atoms, 6×6×6 k-mesh): from 10 s (bands at 44 k-points) to 27 s (bands at 320 k-points) on 16 vCPUs (AMD EPYC), summing to 49 s.", "BoltzTraP2, band interpolation and Boltzmann transport, 2 runs (15 atoms, 4 bands): 2 s (44 irreducible k-points) and 2 s (111 irreducible k-points) on 4 vCPUs (AMD EPYC).", "Together these used 13 vCPU-minutes."]}}